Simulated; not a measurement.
{"property": "core-level binding energies and their shifts (XPS)", "surface": "bare W(110)", "species": "AlMe2(OiPr) (isopropoxodimethylaluminium), after a reaction on the surface. It is split into C4H10AlO (bonded to the surface's W) and CH3 (bonded to the surface's W). Within the adsorbate 1 Al–C bond opened.", "structure_from": "r²SCAN+rVV10 in our DFT code relaxed it, after a search with a learned potential. That search was for the whole adsorbate and met this product on the way, so other products may lie lower, and the barrier to it wasn't calculated. In that functional it lies at -3.41 eV from the clean slab and the free adsorbate.", "series": ["Core levels of the products of the adsorption of compounds of Al on bare W(110), changing the ligands", "Core levels of the products of the adsorption of AlMe2(OiPr) on the close-packed faces of bare metals, changing the metal", "Core levels of the products of the adsorption of AlMe2(OiPr) on the metals, nitrides and oxides that meet in selective deposition, changing the surface"], "slab": "The slab was cut from the bulk crystal, with 4 atomic layers. The lowest 2 are held at the bulk's places. Here its cell has 64 W, Al, 5 C, 13 H and O in all, on 1.13 nm², which makes 0.88 of the added species per nm².", "definition": "A binding energy is the energy that takes one electron out of that atom's core shell, with the other electrons relaxed and the nuclei held, as in the main line of an X-ray photoelectron spectrum (XPS). It counts from the Fermi level. For a shift from a gas, the clean face's work function is added. A shift is this line less the other, so that a positive one is a higher binding energy. Its initial-state part is the change in the depth of the shell's Kohn–Sham level without a hole, and its final-state part is the rest, which is negative where the hole is better screened. Satellites, multiplets and vibrations are left out.", "method": "Plane-wave PAW DFT in VASP 6.6.1, in r²SCAN, RPBE and PBEsol, all on that one structure, with a cutoff of 450 eV, real-space projectors, Gaussian smearing of 0.15 eV, a Γ-centred 3×3 mesh, and the Coulomb kernel cut off across the vacuum. The PAW files are W_sv_GW, Al_GW, C, H and O. Each energy is the difference of two self-consistent total energies, with and without the hole (ΔSCF). The hole is spherical and has no spin, and the rest of the core is frozen. The runs have no spin. The electron goes to the Fermi level. Our own classical correction, for a charge and its mirror image with the calculated dipole, takes out the repulsion of the hole's periodic images. Charges are Bader's, from critic2, and count the hole's own. They're only a rough guide to a shift, since a hole makes its atom's basin swell, and the border between two atoms of one element moves easily. So a species' gain of Bader electrons overstates what the hole draws from the slab, most of all where its atom is bonded to the surface. A bond here is a distance within about 0.4 Å of the sum of two covalent radii. For H that is 0.3 Å, so a line's fragment may be named without an H that bridges to the surface.", "scale": "The calculation gives only differences, so each functional is made to match one measured line of each element, which no shift depends on: Al 2p3/2 at 72.7 eV from the Fermi level in aluminium (as given by Preobrajenski et al., 2021); O 1s at 539.9 eV in H2O gas (as given by Ozaki et al., 2016); C 1s at 290.84 eV in CH4 gas (as given by Wang and Chong, 2025); W 4f7/2 at 31.4 eV from the Fermi level in tungsten (as given by the X-Ray Data Booklet).", "known_errors": "Our lab check was on faces of metals, clean and with atoms or small molecules. r²SCAN missed 19 measured shifts of the substrate's own top atoms by 0.07 eV on average, or 20% of their mean size (RPBE by 0.06 eV and PBEsol by 0.06 eV), and by 0.1 at most, and had the right sign in 15 of the 15 of 0.2 eV or more. It missed 34 binding energies by 0.20 eV on average, or 0.05% (RPBE by 0.26 eV and PBEsol by 0.27 eV), and by 0.7 at most. In a change of those from one species or surface to another it missed by 0.29 eV, or 23% of the changes' mean size. That met our own marks. It had no case like this one, with such a species on this sort of substrate, so these values' errors may be larger. The scale of Al is set in a metallic crystal, and carries over to other materials less well. On such scales r²SCAN's binding energies of gases were off from measurements by -0.1 to +0.1 eV for Sn, -1.2 to -0.3 eV for Ti, -1.1 to -0.3 eV for Cr, +0.3 to +0.4 eV for Fe and +0.2 to +0.9 eV for Co (at most 0.3%), and no other element was tested. A distance between such a line and another element's has that error too, and shifts between like compounds should be surer. On the molecules by which we chose the PAW files, r²SCAN's shifts differed on average from those of all-electron PySCF, whose whole core relaxes, by 0.15 eV for Al (6%; 6 molecules; 0.09 eV in the final-state part alone), 0.03 eV for O (2%; 8 molecules; 0.05 eV in the final-state part alone), 0.05 eV for C (1%; 10 molecules; 0.03 eV in the final-state part alone) and 0.07 eV for W (1%; 4 molecules; 0.03 eV in the final-state part alone). In tests on Al, Cu or Ru, a line moved by 0.02 eV on average and 0.07 at most with the holes twice as far apart, at the same coverage (6 holes, in PBEsol); by 0.01 eV on average and 0.02 at most with a finer k-mesh (6 holes, in PBEsol); by 0.04 eV on average and 0.14 at most with a cutoff of 600 eV and exact projectors (6 holes, in r²SCAN). At the top of a tall species the holes' distance moved one by 0.11 eV. No thicker slab of a metal was tested. No shift of a surface species from a free molecule was checked against measurements, and such a one also has the error of the face's vacuum level. The lines are for this coverage, and include the field of the species in the other cells. In three PBEsol tests outside metals, a quarter of the coverage moved a line by 0.14 to 0.37 eV, or 14 to 27% of the species' change to the vacuum level. A line also depends on its structure: bonds 0.02 Å shorter moved one molecule's Hf 4f by 0.22 eV.", "substrate": {"about": "Its own lines are of a hole in a supercell of 64 atoms of the bulk crystal, at the slab's calculated lattice. The scales' crystals have lattices of their own, so even a pure metal's line can differ a little from the one that sets its scale.", "binding_energy_eV": {"W 4f7/2": {"r²SCAN": 31.39, "RPBE": 31.39, "PBEsol": 31.39}}, "clean_face's_work_function_eV": {"r²SCAN": 4.92, "RPBE": 4.68, "PBEsol": 4.92}, "work_function_with_the_species_in_r²SCAN_eV": 3.87}, "lines": [{"line": "Al 2p3/2", "atom": "Al1", "which_is": "Al in C4H10AlO, bonded to O and C, and to 2 W of the surface", "atoms_like_it_with_itself": 1, "bond_lengths_ang": {"O": [1.82], "C": [1.96], "surface W": [2.68, 2.82]}, "height_over_the_clean_face's_outermost_heavy_atom_ang": 2.2, "binding_energy_eV": {"r²SCAN": 72.58, "RPBE": 72.65, "PBEsol": 72.65}, "shifts": [{"from": "free AlMe2(OiPr)'s Al bonded to O and 2 C", "eV": {"r²SCAN": -1.94, "RPBE": -2.01, "PBEsol": -1.81}, "initial-state_part_in_r²SCAN_eV": 1.34, "final-state_part_in_r²SCAN_eV": -3.28}], "in_r²SCAN": {"bader_charge_without_and_with_the_hole_e": [1.74, 0.96], "species'_gain_of_bader_electrons_with_the_hole": 1.6, "correction_for_the_hole's_images_already_included_eV": -0.01}}, {"line": "O 1s", "atom": "O2", "which_is": "O in C4H10AlO, bonded to C and Al, and to W of the surface", "atoms_like_it_with_itself": 1, "bond_lengths_ang": {"C": [1.45], "Al": [1.82], "surface W": [2.13]}, "height_over_the_clean_face's_outermost_heavy_atom_ang": 2.3, "binding_energy_eV": {"r²SCAN": 531.59, "RPBE": 531.59, "PBEsol": 531.76}, "shifts": [{"from": "free AlMe2(OiPr)'s O bonded to C and Al", "eV": {"r²SCAN": -0.29, "RPBE": -0.42, "PBEsol": -0.25}, "initial-state_part_in_r²SCAN_eV": 2.5, "final-state_part_in_r²SCAN_eV": -2.79}], "in_r²SCAN": {"bader_charge_without_and_with_the_hole_e": [-1.36, -0.83], "species'_gain_of_bader_electrons_with_the_hole": 0.64, "correction_for_the_hole's_images_already_included_eV": -0.02}}, {"line": "C 1s", "atom": "C3", "which_is": "C in CH3, bonded to 3 H, and to 3 W of the surface", "atoms_like_it_with_itself": 1, "bond_lengths_ang": {"H": [1.11, 1.12, 1.12], "surface W": [2.25, 2.45, 2.46]}, "height_over_the_clean_face's_outermost_heavy_atom_ang": 1.8, "binding_energy_eV": {"r²SCAN": 284.4, "RPBE": 284.46, "PBEsol": 284.51}, "shifts": [{"from": "free AlMe2(OiPr)'s C bonded to 3 H and Al", "eV": {"r²SCAN": -0.27, "RPBE": -0.42, "PBEsol": -0.25}, "initial-state_part_in_r²SCAN_eV": 2.97, "final-state_part_in_r²SCAN_eV": -3.24}], "in_r²SCAN": {"bader_charge_without_and_with_the_hole_e": [-0.6, -1.32], "species'_gain_of_bader_electrons_with_the_hole": 0.65, "correction_for_the_hole's_images_already_included_eV": 0.0}}, {"line": "C 1s", "atom": "C4", "which_is": "C in C4H10AlO, bonded to H, O and 2 C", "atoms_like_it_with_itself": 1, "bond_lengths_ang": {"H": [1.1], "O": [1.45], "C": [1.51, 1.51]}, "height_over_the_clean_face's_outermost_heavy_atom_ang": 3.4, "binding_energy_eV": {"r²SCAN": 286.6, "RPBE": 286.55, "PBEsol": 286.59}, "shifts": [{"from": "free AlMe2(OiPr)'s C bonded to H, O and 2 C", "eV": {"r²SCAN": -0.38, "RPBE": -0.55, "PBEsol": -0.43}, "initial-state_part_in_r²SCAN_eV": 1.69, "final-state_part_in_r²SCAN_eV": -2.07}], "in_r²SCAN": {"bader_charge_without_and_with_the_hole_e": [0.5, -0.59], "species'_gain_of_bader_electrons_with_the_hole": 0.55, "correction_for_the_hole's_images_already_included_eV": -0.06}}, {"line": "C 1s", "atom": "C5", "which_is": "C in C4H10AlO, bonded to 3 H and Al", "atoms_like_it_with_itself": 1, "bond_lengths_ang": {"H": [1.09, 1.09, 1.09], "Al": [1.96]}, "height_over_the_clean_face's_outermost_heavy_atom_ang": 4.1, "doubt": "The hole draws much of an electron from the slab, although it lies over 4 Å above the surface. That state may be weak in a spectrum, whose main line would then lie higher.", "binding_energy_eV": {"r²SCAN": 283.65, "RPBE": 283.74, "PBEsol": 283.76}, "shifts": [{"from": "free AlMe2(OiPr)'s C bonded to 3 H and Al", "eV": {"r²SCAN": -1.01, "RPBE": -1.15, "PBEsol": -1.0}, "initial-state_part_in_r²SCAN_eV": 0.98, "final-state_part_in_r²SCAN_eV": -1.99}], "in_r²SCAN": {"bader_charge_without_and_with_the_hole_e": [-0.72, -1.36], "species'_gain_of_bader_electrons_with_the_hole": 0.77, "correction_for_the_hole's_images_already_included_eV": -0.13}}, {"line": "C 1s", "atom": "C6", "which_is": "C in C4H10AlO, bonded to 3 H and C", "atoms_like_it_with_itself": 2, "bond_lengths_ang": {"H": [1.09, 1.09, 1.1], "C": [1.51]}, "height_over_the_clean_face's_outermost_heavy_atom_ang": 3.6, "binding_energy_eV": {"r²SCAN": 284.78, "RPBE": 284.82, "PBEsol": 284.75}, "shifts": [{"from": "free AlMe2(OiPr)'s C bonded to 3 H and C", "eV": {"r²SCAN": -0.59, "RPBE": -0.76, "PBEsol": -0.65}, "initial-state_part_in_r²SCAN_eV": 1.45, "final-state_part_in_r²SCAN_eV": -2.04}], "in_r²SCAN": {"bader_charge_without_and_with_the_hole_e": [0.01, -1.11], "species'_gain_of_bader_electrons_with_the_hole": 0.46, "range_of_the_like_atoms'_initial-state_shifts_from_this_one_eV": [0.0, 0.19], "correction_for_the_hole's_images_already_included_eV": -0.08}}, {"line": "W 4f7/2", "atom": "W7", "which_is": "surface W bonded to 10 W, and to C of the species", "atoms_like_it_with_itself": 3, "bond_lengths_ang": {"W": "2.71 to 3.15", "species C": [2.45]}, "height_over_the_clean_face's_outermost_heavy_atom_ang": 0.1, "binding_energy_eV": {"r²SCAN": 31.25, "RPBE": 31.26, "PBEsol": 31.27}, "shifts": [{"from": "the substrate's own line", "eV": {"r²SCAN": -0.14, "RPBE": -0.13, "PBEsol": -0.13}, "initial-state_part_in_r²SCAN_eV": 0.04, "final-state_part_in_r²SCAN_eV": -0.18}], "in_r²SCAN": {"bader_charge_without_and_with_the_hole_e": [0.11, -0.46], "range_of_the_like_atoms'_initial-state_shifts_from_this_one_eV": [-0.14, 0.03], "correction_for_the_hole's_images_already_included_eV": 0.0}}, {"line": "W 4f7/2", "atom": "W8", "which_is": "surface W bonded to 10 W, and to O of the species", "atoms_like_it_with_itself": 1, "bond_lengths_ang": {"W": "2.74 to 3.24", "species O": [2.13]}, "height_over_the_clean_face's_outermost_heavy_atom_ang": 0.1, "binding_energy_eV": {"r²SCAN": 31.51, "RPBE": 31.5, "PBEsol": 31.51}, "shifts": [{"from": "the substrate's own line", "eV": {"r²SCAN": 0.12, "RPBE": 0.11, "PBEsol": 0.12}, "initial-state_part_in_r²SCAN_eV": 0.27, "final-state_part_in_r²SCAN_eV": -0.15}], "in_r²SCAN": {"bader_charge_without_and_with_the_hole_e": [0.29, -0.3], "correction_for_the_hole's_images_already_included_eV": 0.0}}, {"line": "W 4f7/2", "atom": "W9", "which_is": "surface W bonded to 10 W, and to Al of the species", "atoms_like_it_with_itself": 2, "bond_lengths_ang": {"W": "2.68 to 3.24", "species Al": [2.68]}, "height_over_the_clean_face's_outermost_heavy_atom_ang": 0.0, "binding_energy_eV": {"r²SCAN": 30.96, "RPBE": 30.99, "PBEsol": 31.0}, "shifts": [{"from": "the substrate's own line", "eV": {"r²SCAN": -0.43, "RPBE": -0.4, "PBEsol": -0.39}, "initial-state_part_in_r²SCAN_eV": -0.31, "final-state_part_in_r²SCAN_eV": -0.12}], "in_r²SCAN": {"bader_charge_without_and_with_the_hole_e": [-0.37, -1.01], "range_of_the_like_atoms'_initial-state_shifts_from_this_one_eV": [0.0, 0.08], "correction_for_the_hole's_images_already_included_eV": 0.0}}], "agreement_of_the_functionals": {"shifts_whose_sign_they_agree_on": 9, "shifts_whose_sign_they_disagree_on": 0, "their_mean_span": "0.12 eV, or 21% of the shifts' mean size"}, "clean_face's_top_atoms'_binding_energies_in_r²SCAN_eV": ["W bonded to 10 W, 0.0 Å deep: 31.16", "W bonded to 14 W, 2.2 Å deep: 31.40"], "structure": {"about": "In Å, with z along the outward normal. The atoms with lines are numbered, and the rest of the species and the slab's nearest atoms follow.", "cell_ang": [[10.951, 0.0, 0.0], [-3.65, 10.325, 0.0], [0.0, 0.0, 22.0]], "atoms": ["Al1 0.00 0.00 0.00", "O2 1.55 0.96 0.02", "C3 2.16 -3.19 -0.48", "C4 2.28 1.50 1.15", "C5 -0.52 -0.38 1.85", "C6 1.95 2.96 1.34", "W7 0.57 -3.97 -2.18", "W8 1.50 1.20 -2.09", "W9 -0.39 -1.42 -2.24", "H 1.19 -3.56 -0.06", "H 2.25 -2.15 -0.08", "H 2.96 -3.77 0.04", "H 0.23 -0.99 2.37", "H -1.47 -0.93 1.86", "H -0.66 0.54 2.42", "C 3.75 1.24 0.98", "H 2.31 3.56 0.49", "H 2.42 3.34 2.25", "H 0.87 3.11 1.41", "H 1.91 0.94 2.01", "H 3.96 0.18 0.83", "H 4.15 1.82 0.12", "H 4.31 1.59 1.84", "W 2.36 -1.44 -2.20", "W 3.33 -4.01 -2.22", "W 4.24 1.18 -2.24", "W -1.26 -2.71 -4.41", "W -3.09 -1.39 -2.23", "W 1.48 -2.69 -4.38", "W 0.58 -0.10 -4.40", "W -2.14 -3.96 -2.24", "W -1.27 1.16 -2.23", "W -0.34 -5.28 -4.40", "W 0.57 3.77 -2.27", "W 1.50 -6.59 -2.24", "W 2.40 2.47 -4.40", "W 3.32 3.78 -2.27", "W -2.18 -0.12 -4.41", "W -1.23 -6.54 -2.24", "W 2.39 -5.27 -4.40", "W 3.29 -0.10 -4.39", "W -0.32 2.46 -4.40"]}, "run_times": ["the ground state of a slab in VASP, in PBEsol and then RPBE and then r²SCAN (84 atoms): 6,579 s on 16 vCPUs (AMD EPYC).", "a core hole of a slab in VASP, in PBEsol and then RPBE and then r²SCAN, 9 runs (84 atoms): 3,351 to 8,175 s each on 16 vCPUs (AMD EPYC)."]}